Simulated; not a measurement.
{"step": "Co(iPr-amd)2* → Co(CH3CH(CH2)NC(CH3)NCH(CH3)CH3)(iPr-amd)* + H*", "covered_by": "iPr-amd*, 1 in the cell, or 0.6 a nm²", "abbreviations": {"iPr-amd": "N,N'-diisopropylacetamidinate, C8H17N2"}, "face": "CoSi(100)", "about": "Part of a network of reactions for the thermal atomic layer deposition of CoSi on itself. The slab was cut from the crystal at rev-vdW-DF2's lattice (a = 4.419 Å), and is 7.5 Å thick, with its lowest 50% of atoms held and Co and Si outermost. In rev-vdW-DF2 it had the lowest surface energy, by only 1 to 3%, of 29 endings of 6 low-index faces that aren't polar, each in its smallest cell, at chemical potentials midway between those of the film's equilibria with its two neighbouring solids. In rev-vdW-DF2's tests of this slab with Cl, CO and an adatom, a finer k-mesh than the energies' moved an energy of adsorption by up to 0.008 eV (0.5%), a wider cell (where the site was the same) by 0.005 eV (0.3%), and more held layers by 0.01 eV (0.7%), where the percentages are of those energies' mean size. The clean slab has no moment in rev-vdW-DF2, but r²SCAN+rVV10 has a magnetic state that is 20 meV an atom lower, which isn't used.", "method": "Plane-wave PAW DFT in our DFT code. rev-vdW-DF2 made the structures and vibrations, from starts that learned potentials proposed, and r²SCAN+rVV10, optB88-vdW and RPBE are single points on those structures. optB88-vdW is close kin to rev-vdW-DF2, so their agreement shows little. RPBE has no dispersion, so it binds large fragments too weakly, to the slab and to each other. A star marks what is adsorbed. Energies are electronic, with no zero-point energy unless they say so. PET-MAD ran with D3 dispersion. The slab is Co64Si64, with its lowest 64 atoms held, in a cell of 1.56 nm² by 25 Å, with a dipole correction. Its k-mesh is 2×2 shifted for structures and 2×2 shifted for energies, which are extrapolated from a Gaussian smearing of 0.2 eV. Each energy had a search for lower electronic states. rev-vdW-DF2's also tested for a magnet, and the other methods have spin only where it found one. In a bond or a structure the slab's atoms are marked (s) and the layer's (l), and z is from the slab's highest atom under the layer alone. Atoms count as bonded within 1.22 times the sum of their covalent radii plus 0.1 Å, and hollows of different stacking aren't told apart. Wavenumbers are with the slab held still, so by the reduced mass the stretch of a bond to one of its atoms is too low, by up to about half where that atom is much the lighter. The layer is held still too, so the stretch of a heavy atom's bond to one of its light atoms can be several times too low. The layer's copies are spectators, and whatever the equation names is added to them. Every structure has that same count, which stay whole on the slab but are arranged anew, and its energy is taken against the layer alone, as its own search arranged it, which needn't be the lowest way. What is added can squeeze the spectators into the rest of a small cell, which can cost more than on a wide face at this coverage. Only a metal atom that is added, bare or in a complex, may bond to spectators, and not if one of its ligands is their like. Any other bond to one counts as another species, and so as another step. Whether such a layer would form, or last at a process's temperature, isn't tested here. Each reactant and product is at its lowest found, in a cell of its own with the whole layer. But Co(iPr-amd)2* was sought by landing the free molecule, so a lower form may lie behind a barrier. A path may pass through such a form, and the values still count from the given one.", "the_layer_alone_in_rev-vdW-DF2": {"copies_by_their_bonds": {"N to 1 Co; N to 1 Si": 1}}, "search": "The learned potential PET-MAD began 18 scans and 40 guesses with the bonds half made, tried tops in 64 further arrangements of the spectators, and refined the lowest. A further search put DFT's top on the clean face among the spectators. Another search began from a low pose of Co(iPr-amd)2* that DFT had relaxed, and DFT also tried pulling that apart. DFT tried only the lowest few paths, and a lower one may exist. Moves between sites, of the spectators too, are taken to be faster than the step.", "known_errors": ["Against 15 barriers of small molecules on Ru, Rh, Ir and NiAl, derived from measurements (three are those of functionals that match molecular beams, one of them RPBE), the mean absolute error was 0.41 eV (46% of the mean size) in rev-vdW-DF2, 0.50 (55%) in r²SCAN+rVV10, 0.35 (39%) in optB88-vdW and 0.16 (18%) in RPBE. On average rev-vdW-DF2 put the 7 from the gas 0.56 eV (77%) too low, the 5 splittings on the surface 0.29 eV (31%) too low and the 3 recombinations 0.28 eV (22%) too high. In rev-vdW-DF2, 29 differences between them of over 0.2 eV (0.87 on average) were 58% off, and 86% had the right sign. So rev-vdW-DF2 missed our pass mark (0.2 eV and 25%, with differences under 50% off and 85% right in sign). RPBE met it. Trends between faces are barely tested. No measured case had a halogen, a precursor or a large ligand, or was on Mo or a silicide.", "In all 26 whole reactions that were checked against tabulated enthalpies (of metal halides, carbonyls and RuO₄), all four methods put the way from the gaseous precursor to the film too far uphill, by a mean 1.6 to 1.9 eV a molecule (47% to 57% of the mean size). Their spread doesn't show this error, and how it's shared among the steps is unknown.", "That check is of clean faces. Among spectators only two values were checked, water's binding among O on Ru and CO's barrier to burning among O on Rh (with 0.44 of a layer, against the measured 0.5), and the mean absolute error was 0.18 eV (20% of the mean size) in rev-vdW-DF2, 0.33 (37%) in r²SCAN+rVV10, 0.18 (21%) in optB88-vdW and 0.27 (30%) in RPBE. These are too few for a pass.", "A lower arrangement may exist. A fragment that is no step's reactant has seldom had such a start.", "Of 161 random states and tops on covered faces, a search twice as long from another seed found one lower by over 0.1 eV for 29 (18%), by 1.12 eV at most, and only a higher one for 25. It found one for 1 of the 2 that had none.", "In 14 random cases with no spin in the narrower cells, VASP's r²SCAN+rVV10 gave the saddles' heights over their two ends within 0.008 eV of this program's on average (1.0% of their mean size), and 0.04 eV at worst."], "outcome": "The top is a saddle that was converged on DFT's forces, with a negative curvature along its mode. DFT relaxations from its two sides gave the structures before and after it. Those could stop at 0.05 eV/Å, so either may be a shelf and no true minimum.", "top_above_the_reactants_eV": {"covered": {"rev-vdW-DF2": 1.42, "r²SCAN+rVV10": 1.33, "optB88-vdW": 1.55, "RPBE": 1.95, "range": "0.62 eV, 40% of their mean size (0.22 eV without RPBE)"}, "clean": {"rev-vdW-DF2": 0.52, "r²SCAN+rVV10": 0.49, "optB88-vdW": 0.62, "RPBE": 0.63}}, "top_above_the_free_molecule_eV": {"covered": {"rev-vdW-DF2": -1.49, "optB88-vdW": -1.67, "RPBE": 3.91, "range": "5.58 eV, 237% of their mean size (0.18 eV without RPBE)", "signs": "differ, but only by RPBE's"}, "clean": {"rev-vdW-DF2": -3.83, "optB88-vdW": -3.81, "RPBE": 0.37}}, "rise_of_the_top_from_the_clean_face_eV": {"rev-vdW-DF2": 2.34, "r²SCAN+rVV10": 2.35, "optB88-vdW": 2.15, "RPBE": 3.53, "range": "1.38 eV, 53% of their mean size (0.20 eV without RPBE)", "signs": "agree"}, "entrance": "PET-MAD pressed the molecule through the layer onto the slab and lifted it off in several ways, and DFT relaxed only the highest point of the lowest one or two, with the height of its centre held and springs that keep its bonds from stretching far, which can raise it. A point whose layer then moved by over 0.8 Å is passed over, so the easiest way in may be lower. It lay 5.7 Å from the slab, and at -0.50 eV against the free molecule in rev-vdW-DF2. So no clear barrier over the gas was seen, but the potential may hide one further in. The layer moved by up to 0.3 Å in that relaxation, so a point further in may lie higher.", "rates": {"about": "By transition-state theory, at kT/h over the highest in free energy of the top and the two sides, with no tunnelling, diffusion or count of equivalent paths. Where two fragments meet, a constant is per site, and is to be multiplied by both coverages. The adsorbate's atoms vibrate harmonically on a rigid slab, with imaginary modes and those under 50 cm⁻¹ raised to that, which understates the entropy of what is loosely bound. They leave out the layer's own vibrations and the entropy of its arrangements. The products apart have no energy here, so no rise to them is counted.", "°C": [200, 300, 400], "forward": {"rev-vdW-DF2_zero_point_change_to_the_top_eV": -0.12, "rev-vdW-DF2_prefactor_over_the_top_at_300_°C_per_s": "4.9e+11", "log10_rate_constant_per_s": {"rev-vdW-DF2": [-2.2, 0.2, 2.0], "r²SCAN+rVV10": [-1.2, 1.1, 2.6], "optB88-vdW": [-3.6, -0.9, 1.0], "RPBE": [-7.8, -4.4, -2.0], "range": [6.6, 5.5, 4.6], "range_without_RPBE": [2.4, 2.0, 1.6]}}, "from_the_gas": {"about": "Of an ideal gas that is trapped at every collision, and then either leaves or takes this step, on 15 sites a nm². It assumes a free way to where the path begins, which may be a ready hole in the layer, so the real chance may be orders of magnitude lower.", "collisions_per_site_and_s_at_10_Pa": [4400.0, 4000.0, 3700.0], "log10_chance_per_collision_if_the_way_in_is_free": {"rev-vdW-DF2": [0.0, 0.0, -0.3], "optB88-vdW": [0.0, 0.0, 0.0], "RPBE": [-52.6, -45.4, -40.3], "range": [52.6, 45.4, 40.3], "range_without_RPBE": [0.0, 0.0, 0.3]}}}, "in_rev-vdW-DF2": {"apart": {"Co(iPr-amd)2*": "Co to 3 Co and 2 Si; N to 1 Co (×2)"}, "along_the_path": {"before": {"eV_against_the_top_on_the_structures_mesh": -0.49, "parting_C48–H50_Å": 1.13, "bonded": "Co to 1 Co and 1 Si; N to 1 Co (×2)"}, "top": {"eV_against_the_top_on_the_structures_mesh": 0.0, "parting_C48–H50_Å": 1.57, "bonded": "Co to 1 Co and 1 Si; N to 1 Co (×2); C to 1 Co; H to 1 Co"}, "after": {"eV_against_the_top_on_the_structures_mesh": -0.27, "parting_C48–H50_Å": 2.3, "bonded": "Co to 1 Co and 1 Si; N to 1 Co (×2); C to 1 Co; H to 1 Co"}}, "at_the_top": {"bonds_to_the_slab_Å": {"Co1–Si(s)": [2.38], "Co1–Co(s)": [2.73], "N7–Co(s)": [2.06], "N34–Co(s)": [1.98], "C48–Co(s)": [2.11], "H50–Co(s)": [1.47]}, "own_bonds_Å": {"C2–C6": 1.5, "Co1–N7": 2.15, "C6–N7": 1.4, "N7–C8": 1.5, "C8–C10": 1.53, "C8–C14": 1.53, "Co1–N18": 1.96, "C6–N18": 1.31, "N18–C19": 1.47, "C19–C21": 1.52, "C19–C25": 1.53, "C29–C33": 1.5, "Co1–N34": 2.11, "C33–N34": 1.4, "N34–C35": 1.5, "C35–C37": 1.54, "C35–C41": 1.53, "Co1–N45": 1.92, "C33–N45": 1.3, "N45–C46": 1.46, "C46–C48": 1.52, "C46–C52": 1.54}, "bader_charge_e": -0.45, "bader_charges_e": {"Co1": 0.69, "C2": -0.0, "C6": 0.94, "N7": -1.02, "C8": 0.32, "C10": 0.01, "C14": 0.01, "N18": -1.12, "C19": 0.36, "C21": 0.01, "C25": 0.03, "C29": -0.0, "C33": 0.95, "N34": -1.02, "C35": 0.32, "C37": 0.02, "C41": -0.0, "N45": -1.14, "C46": 0.36, "C48": -0.14, "C52": 0.01}, "work_function_eV": {"the_layer_alone": 3.95, "with_it": 2.94}, "wavenumbers_cm-1": "725i 65 80 89 93 104 109 120 123 129 137 140 144 152 162 166 172 175 184 193 200 210 217 228 234 243 247 249 260 265 287 296 299 319 324 333 347 353 371 383 385 395 420 428 455 468 470 506 515 534 543 576 594 610 650 685 762 768 795 809 817 864 869 887 898 901 907 912 917 924 937 954 958 968 999 1004 1014 1017 1050 1071 1084 1095 1105 1111 1121 1128 1130 1138 1146 1151 1167 1238 1251 1275 1278 1289 1314 1317 1318 1333 1333 1338 1339 1345 1348 1349 1351 1359 1360 1361 1389 1402 1404 1406 1408 1410 1411 1420 1424 1429 1431 1433 1435 1440 1443 1447 1451 1453 1465 1545 1579 2132 2660 2898 2909 2923 2925 2933 2933 2941 2941 2947 2952 2953 2958 2974 2978 2981 2985 2990 2995 2998 3004 3005 3009 3018 3021 3024 3024 3029 3032 3051 3065 3075 3090", "to_the_nearest_spectators_Å": ["H51–H(l) 1.93"], "structure_Å": "Co1 0.00 0.00 1.89; C2 -2.66 -2.81 2.90; H3 -2.42 -3.76 2.42; H4 -3.69 -2.54 2.59; H5 -2.66 -2.93 4.00; C6 -1.66 -1.78 2.47; N7 -0.46 -2.10 1.82; C8 0.48 -2.87 2.70; H9 1.44 -2.82 2.14; C10 0.18 -4.33 3.00; H11 1.10 -4.84 3.32; H12 -0.19 -4.88 2.12; H13 -0.56 -4.44 3.80; C14 0.61 -2.17 4.06; H15 -0.27 -2.39 4.69; H16 1.50 -2.53 4.60; H17 0.68 -1.08 3.95; N18 -1.73 -0.49 2.67; C19 -2.88 0.05 3.41; H20 -3.54 -0.80 3.65; C21 -3.69 1.00 2.56; H22 -4.20 0.41 1.75; H23 -3.08 1.78 2.09; H24 -4.50 1.47 3.14; C25 -2.43 0.61 4.77; H26 -1.72 1.43 4.67; H27 -3.31 0.98 5.32; H28 -1.95 -0.18 5.37; C29 2.67 2.78 2.83; H30 3.59 2.64 2.24; H31 2.27 3.77 2.57; H32 2.93 2.80 3.90; C33 1.69 1.70 2.50; N34 2.06 0.43 2.04; C35 3.04 -0.27 2.95; H36 2.82 -1.33 2.80; C37 2.85 0.07 4.45; H38 1.81 0.31 4.71; H39 3.17 -0.78 5.06; H40 3.47 0.93 4.74; C41 4.52 -0.05 2.62; H42 5.13 -0.61 3.36; H43 4.77 -0.42 1.62; H44 4.81 1.00 2.68; N45 0.39 1.75 2.57; C46 -0.40 2.91 2.97; H47 -1.42 2.51 3.12; C48 -0.47 3.95 1.87; H49 0.55 4.31 1.64; H50 -1.69 3.23 1.20; H51 -1.04 4.82 2.21; C52 0.05 3.49 4.33; H53 0.34 2.69 5.03; H54 0.89 4.19 4.22; H55 -0.79 4.04 4.78; Si(s) -0.17 1.33 -0.07; Co(s) 2.02 0.27 0.07; Co(s) -1.06 -2.77 -0.02; Co(s) -1.05 3.46 -0.10; H(l) -2.00 6.47 2.45"}}, "notes": ["Each method takes the free molecule at its own lowest spin, with 1 unpaired electron in rev-vdW-DF2, but 3 in r²SCAN+rVV10 and 3 in RPBE. On the surface they all began from rev-vdW-DF2's spin, so one that favours another may bind it too weakly, by up to several tenths of an eV.", "The two faces' tops are bound in unlike ways, so their difference includes a change of path.", "In RPBE the reactant lies above the free molecule at this structure, so barriers and rates from that state mean little there."], "doubts": ["Some of these results are doubtful; see the notes after them."], "notes_on_the_results": {"doubts": ["Co(iPr-amd)2* has a moment, but r²SCAN+rVV10 would make the whole slab a magnet. So that method ran without spin, and its energy includes rev-vdW-DF2's change with spin, of -0.10 eV.", "In rev-vdW-DF2 1 of 7 starts of Co(iPr-amd)2* didn't stay as they were. The lowest of those became Co(iPr-amd)* + iPr-amd*, 0.40 eV above the given state, which may be short-lived.", "Co(iPr-amd)2* on the clean face has a moment, but r²SCAN+rVV10 would make the whole slab a magnet. So that method ran without spin, and its energy includes rev-vdW-DF2's change with spin, of -0.08 eV.", "The clean face's top has a moment, but r²SCAN+rVV10 would make the whole slab a magnet. So that method ran without spin, and its energy includes rev-vdW-DF2's change with spin, of -0.06 eV."]}, "run_times": ["a search for a fragment's layers with the learned potential PET-MAD (236 atoms): 4,004 s on 16 vCPUs (AMD EPYC).", "anneals by molecular dynamics, and relaxations with a learned potential, and not DFT (155 atoms): 88 s on one shared H100.", "relaxations with a learned potential, and not DFT (155 atoms): 2 s on one shared H100.", "rev-vdW-DF2 relaxation of a slab in our DFT code, 5 runs (155 atoms): 577 to 830 s each on 16 vCPUs (AMD EPYC).", "rev-vdW-DF2 single point on a slab in our DFT code, with a search for lower electronic states, 3 runs (155 to 210 atoms): 55 to 3,285 s each on 16 vCPUs (AMD EPYC).", "a search for a fragment's poses with the learned potential PET-MAD (183 atoms): 3,096 s on 16 vCPUs (AMD EPYC).", "a search for a step's saddles with the learned potential PET-MAD, 4 runs (183 to 210 atoms): 1,406 to 3,643 s each on 16 vCPUs (AMD EPYC, Intel Xeon).", "a search for a fragment's poses among spectators with the learned potential PET-MAD (210 atoms): 3,225 s on 16 vCPUs (AMD EPYC).", "rev-vdW-DF2 search for a saddle and its ends in our DFT code, with the learned potential PET-MAD choosing the steps, 3 runs (210 atoms): 1,806 to 22,974 s each on 16 vCPUs (AMD EPYC, Intel Xeon).", "r²SCAN+rVV10 single point on a slab in our DFT code, with a search for lower electronic states, 2 runs (155 to 210 atoms): 227 to 352 s each on 16 vCPUs (AMD EPYC).", "optB88-vdW single point on a slab in our DFT code, with a search for lower electronic states, 2 runs (155 to 210 atoms): 74 to 95 s each on 16 vCPUs (AMD EPYC).", "RPBE single point on a slab in our DFT code, with a search for lower electronic states, 2 runs (155 to 210 atoms): 94 to 98 s each on 16 vCPUs (AMD EPYC, Intel Xeon).", "rev-vdW-DF2 force constants of an adsorbate by finite differences in our DFT code, 10 runs (210 atoms): 898 to 4,553 s each on 16 vCPUs (AMD EPYC, Intel Xeon)."]}